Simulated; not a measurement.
{"formula": "MnPtSn", "space_group": "F-43m", "property": "relaxed structure and ground state", "method": {"name": "HSEsol", "program": "dft", "in_general": "The crystal is relaxed with density functional theory in a plane-wave PAW code, using HSEsol, a hybrid of PBEsol with a quarter of exact exchange at short range, with spin. DFT starts from a learned potential's guess (PET-MAD or PET-OMat) where that lies near the starting structure, and from the starting structure too where the guess goes far. A few collinear magnetic orders are tried wherever a moment survives, and the relaxation keeps the starting symmetry unless such an order lowers it. All this is at 0 K, for perfectly ordered crystals, without zero-point energy, spin–orbit coupling, a Hubbard U or long-range dispersion forces. Here r²SCAN relaxes each crystal first and searches its magnetic orders. HSEsol then relaxes it again on a coarser k-mesh, and its energy is corrected to the usual mesh by the change that r²SCAN shows between the two. In HSE06, where we tested it, that leaves an error of about 2 meV per atom in an insulator, and up to 20 in a metal. Where both functionals give a crystal no moments and a gap of over 0.15 eV, and r²SCAN shows that the coarser mesh displaces its structure, that is corrected in the same way.", "caveats": ["In a magnetic alloy or element, HSEsol has several states of the d orbitals, and one of lower symmetry may lie below this one. In our tests in HSE06 one did in four of eight such metals, by 0.04 to 0.21 eV per atom. Opposed spins can themselves lower the symmetry and reach such a state, so the difference between the two orders may be off by as much.", "HSEsol keeps HSE06's screening length, which HSE06's authors chose partly by its agreement with 13 solids' measured band gaps."]}, "notes": ["In a magnetic alloy or element, HSEsol has several states of the d orbitals, and one of lower symmetry may lie below this one. In our tests in HSE06 one did in four of eight such metals, by 0.04 to 0.21 eV per atom. Opposed spins can themselves lower the symmetry and reach such a state, so the difference between the two orders may be off by as much.", "HSEsol began from r²SCAN's result, and ran on a coarser k-mesh. Its energy is corrected to the usual mesh by the change that r²SCAN shows between the two, which in a metal leaves it uncertain by 5 to 20 meV per atom."], "structure": {"cell": {"a": 6.197}, "sites": [["Mn", "4a", 0, 0, 0], ["Pt", "4c", 0.25, 0.25, 0.25], ["Sn", "4b", 0.5, 0.5, 0.5]], "relaxed_in": "HSEsol", "starting_structure": "a measured one from the Crystallography Open Database", "before_relaxation": {"space_group": "F-43m", "cell": {"a": 6.263}, "sites": [["Mn", "4a", 0, 0, 0], ["Pt", "4c", 0.25, 0.25, 0.25], ["Sn", "4b", 0.5, 0.5, 0.5]]}}, "values": {"volume_Å3_per_atom": 19.83, "density_g_per_cm3": 10.29, "formation_energy_eV_per_atom": -0.635, "band_gap_eV": 0.0, "magnetic_order": "ferromagnetic", "net_spin_moment_μB_per_formula_unit": 4.39, "largest_atomic_spin_moment_μB": 4.33}, "measured": ["Measured at an unlisted temperature: a = 6.263 Å (Masumoto and Watanabe, Transactions of the Japan Institute of Metals, 1973; COD 1522488). The relaxed volume is 3.1% smaller."], "notes_on_the_results": {"notes": ["Relaxed MnPtSn: space group F-43m, 3 atoms in the primitive cell, 19.83 Å³ per atom, 10.29 g/cm³", "Neighbours: Mn has 4 Pt at 2.68 Å and 6 Sn at 3.10 Å. Pt has 4 Mn at 2.68 Å and 4 Sn at 2.68 Å. Sn has 4 Pt at 2.68 Å and 6 Mn at 3.10 Å.", "Formation energy: −0.635 eV per atom, from antiferromagnetic δ-Mn (space group Im-3m, not its usual form), fcc Pt (space group Fm-3m, ferromagnetic in the lowest state that our search found in HSEsol, unlike the real metal) and grey Sn (space group Fd-3m).", "Magnetism: ferromagnetic, with a net moment of 4.39 μB per formula unit (μ₀M = 0.859 T). The moments within atomic spheres, whose radii are about 0.4 of each atom's shortest bond and so grow with it, are Mn 4.33, Pt 0.07, Sn −0.06 μB. r²SCAN searched the magnetic orders from five collinear starts, and its best with opposed spins was then relaxed in HSEsol too. In HSEsol that lies 25 meV per Mn above parallel spins, give or take 60 on these k-meshes, which is too little to rank them. In r²SCAN itself, the best order with opposed spins lies 8.2 meV per Mn above parallel spins.", "r²SCAN had relaxed the crystal to 19.92 Å³ per atom.", "Band gap (HSEsol): none, so it is a metal."]}, "run_times": {"this_calculation": ["r²SCAN single point, 9 runs (spin-polarised): from 7 s (3 atoms, 6×6×6 k-mesh) to 24 s (12 atoms, 128 k-points) on 4 vCPUs (Intel Xeon), summing to 2.2 min.", "r²SCAN single point, 3 runs (spin-polarised): from 17 s (6 atoms, 2,048 k-points) to 37 s (12 atoms, 1,024 k-points) on 16 vCPUs, summing to 71 s.", "r²SCAN relaxation (3 atoms, 9×9×9 k-mesh, spin-polarised, 4 steps): 18 s on 4 vCPUs (Intel Xeon).", "r²SCAN relaxation, 4 runs (spin-polarised): from 6 s (3 atoms, 15×15×15 k-mesh, 4 steps) to 17 s (12 atoms, 196 k-points, 4 steps) on 16 vCPUs, summing to 47 s.", "HSEsol single point, 2 runs (3 atoms, 8×8×8 k-mesh, spin-polarised): 34 to 66 s each on 16 vCPUs (AMD EPYC).", "HSEsol single point, 2 runs (12 atoms, 128 k-points, spin-polarised): 3.5 to 6.5 min each on 32 vCPUs.", "HSEsol relaxation (3 atoms, 8×8×8 k-mesh, spin-polarised, 4 steps): 2.3 min on 16 vCPUs (AMD EPYC).", "HSEsol relaxation (12 atoms, 128 k-points, spin-polarised, 4 steps): 17 min on 32 vCPUs (Intel Xeon).", "Together these used 16 vCPU-hours."]}}